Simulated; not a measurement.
{"formula": "MoSeS", "space_group": "P-3m1", "property": "point defect", "of": {"defect": "Se vacancy"}, "method": {"name": "DD-RSH-CAM supercell at one k-point, with the atoms held where r²SCAN+rVV10 left them after a search in PBEsol, and corrected for its size", "program": "VASP 6.6.1, with our DFT code for the band gap and the permittivities, and pydefect 0.10.1 for the correction", "known_error": "Seven anion vacancies' levels were 0.2 eV from measured ones on average."}, "notes": ["Charges from +2 to −2 were calculated, in a supercell of 54 atoms whose images lie 9.7 Å apart. There, at one mean-value k-point, away from Γ, VASP relaxed nine defect structures with PBEsol, and then, with r²SCAN+rVV10, the best at each charge that the defect held. A relaxation stops, often at its first step in the second functional, once it is predicted to gain under 4 meV more in the first or 8 meV in the second, and that gain is counted. One that runs out of steps may have up to 50 meV left. The size correction (after Kumagai and Oba) uses a static permittivity of 6.3 to 15.8 by axis.", "VASP then ran DD-RSH-CAM on three of the defect's structures and on the perfect cell, with the atoms held. Those are the states that were stable in r²SCAN or might become so, and the hybrid hasn't tested any other charge. The valence-band top is the perfect cell's highest level, moved by r²SCAN's step from its k-point to the true top, and the gap of 1.2 eV is DD-RSH-CAM's by our DFT code. DD-RSH-CAM's share of exact exchange falls from 100% at short range to 8% at long range, which is the inverse of the crystal's electronic permittivity, and is half way between at 0.4 Å. Where a band edge is made of d levels whose shell isn't full, DD-RSH-CAM's gap can be far too wide: by 1 to 3 eV in the monoxides from MnO to NiO (Liu et al., 2020, J. Phys.: Condens. Matter 32, 015502). In our tests it is 0.7 eV too wide in TiO₂, whose shell is empty, and in LiCoO₂, whose cobalt has no moment, it is 6.5 eV where HSE06 gives 4.2."], "caution": "The crystal's structure or ground state is in some doubt; see the notes after the results.", "values": {"host_band_gap_eV": 1.24, "stable_charges": [0, -1], "transition_levels": [{"charges": "0/-1", "above_valence_band_eV": 0.72, "below_conduction_band_eV": 0.53}]}, "structure": {"cell": {"a": 3.238, "c": 12.775}, "sites": [["Mo", "2d", "1/3", "2/3", 0.2401], ["Se", "2d", "1/3", "2/3", 0.6276], ["S", "2d", "1/3", "2/3", 0.8791]], "relaxed_in": "r²SCAN+rVV10", "starting_structure": "a calculated one from the Open Quantum Materials Database"}, "ground_state": {"method": "r²SCAN+rVV10", "program": "our DFT code", "energy_above_hull_meV_per_atom": 10, "magnetic_order": "none"}, "notes_on_the_results": {"notes": ["As the Fermi level rises through the gap, the defect's charge goes from 0 to −1. (0/−1) lies 0.72 eV above the valence-band top and 0.53 eV below the conduction-band bottom. No positive state was found to be stable in the gap.", "Counting from the valence-band top, the study from r²SCAN+rVV10's energies, in HSE06's gap of 1.3 eV, has (0/−1) at 0.81 eV. That puts (0/−1) 0.45 eV below HSE06's conduction-band bottom.", "At a charge of 0, its 3 nearest Mo (at first 2.52 Å away) move about 0.05 Å inwards. At a charge of −1, with one unpaired electron and 81% of the atoms' spin on three Mo, its 3 nearest Mo (at first 2.52 Å away) move by under 0.05 Å on average.", "The remaining notes are on the crystal's structure and ground state.", "At its size, the gap in r²SCAN+rVV10 is typically 20 to 40% too narrow, by our tests, and can be under half the real one."]}, "run_times": {"this_property": ["Our DFT code, r²SCAN DFPT permittivity and Born charges with their ground state (6 atoms, 225 k-points, further k-points of its own for the field's response): 11 s on 16 vCPUs (AMD EPYC).", "Our DFT code, RPA@r²SCAN dielectric matrix at one q-point with its ground state (6 atoms, 9 k-points, 1,041 empty bands, 150 eV screening cutoff): 19 s on 16 vCPUs (Intel Xeon).", "Our DFT code, DD-RSH-CAM single point, 2 runs (6 atoms, 225 k-points): 33 to 36 s each on 16 vCPUs (AMD EPYC).", "Our DFT code, DD-RSH-CAM's screened stand-in single point with band energies (6 atoms, 225 k-points, bands at 1 k-point): 36 s on 16 vCPUs (AMD EPYC).", "Our DFT code, r²SCAN single point, 2 runs (6 atoms): 5 s (98 k-points) and 9 s (432 k-points) on 4 vCPUs.", "Our DFT code, r²SCAN single point with band energies, 3 runs (6 atoms, 225 k-points): from 5 s (bands at 21 k-points) to 13 s (bands at 179 k-points) on 4 vCPUs (AMD EPYC), summing to 26 s.", "Our DFT code, HSE06 single point with band energies (6 atoms, 225 k-points, bands at 1 k-point): 59 s on 16 vCPUs (AMD EPYC).", "Our DFT code, HSE06 single point (6 atoms, 225 k-points): 38 s on 16 vCPUs (AMD EPYC).", "Our DFT code, r²SCAN single point with band energies (6 atoms, 225 k-points, bands at 4 k-points): 6 s on 4 vCPUs (AMD EPYC).", "Our DFT code, r²SCAN DFPT Γ-point phonons, permittivity and Born charges with their ground state (6 atoms, 225 k-points, further k-points of its own for the field's response): 25 s on 16 vCPUs (AMD EPYC).", "pydefect, finite-size charge corrections, 11 runs: 2 to 3 s each on 4 vCPUs, summing to 28 s.", "Its runs, timed or not, include those on the perfect crystal, and the semilocal search for the defect's structures."]}}